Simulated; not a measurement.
{"material": "Ir(001) on Sb₂O₃(100) (valentinite structure)", "family": "metal films on oxides and halides", "design": {"metal": "Ir(001)", "substrate": "Sb2O3(100)"}, "interface": "Ir(001) on Sb₂O₃(100) (valentinite structure)", "metal_structure": "fcc", "model": "A clean film on a clean face, at 0 K. It is strained to a common cell with at least six of its atoms to a layer, and never to a smaller one or a multiple of that, even where the two lattices match, so it usually meets the face at many different sites. The work of adhesion is the work to part them, or twice the metal's surface energy if that is less. The contact angle follows from it by the Young–Dupré equation.", "method": "r²SCAN+rVV10 with PAW at 450 eV, in the DFT code. The learned potential PET-MAD searched for the face's reconstruction and the film's placing, and DFT relaxed the lowest that it found, with the ceramic's lower half held and the film's outer layers rigid. There is no dipole correction. Each material's crystal and surface energy, and an insulator's band edges, were calculated once beforehand, and aren't among this design's timed runs.", "check_against_measurements": {"summary": "The work of adhesion was compared with published wetting, mostly read at second hand (Harding 1970, Ogino 1973, Li 1992, Gladkikh 2015, and others). Nearly all is of liquid drops, whose works were divided by 0.78, the median ratio of the liquids' measured tensions to the calculated surface energies. On 46 pairs, changes were 0.73 J/m² off, against 0.84 for predicting none, but changes of substrate alone were no better than predicting none, and Fe, Co and Ni on silica came out about 1 J/m² too low. So the least change is supported only for a change of metal. A single contact angle, fitted to all pairs, does better, at 0.60. Pairs that reacted in the laboratory were left out, though some are allowed here, such as Ti on MgO. The angle was not scored, and the height and the barrier are unchecked. Three pairs that were found later, on Y₂O₃ and BaTiO₃, were missed by 0.4 to 0.6 J/m², and leave those figures nearly as they are. Only 16 of the listed crystals were compared, so the rest are unchecked, as are films of Sb, Bi and compounds.", "properties": {"work of adhesion": {"bar": "missed, with an error in a change of 0.73 J/m² where at most 0.45 was allowed, and 73% of signs right where 80% were needed", "least_change_taken_as_resolved": "0.8 J/m²"}}, "failed": {"a work of adhesion's change between two substrates": "an error in a change of 0.68 J/m², against a bar of 0.45 and 0.60 for predicting no change"}}, "work_of_adhesion_J_per_m2": 1.22, "work_to_part_J_per_m2": 1.22, "work_to_part_before_sides_relax_J_per_m2": 1.53, "work_to_part_by_PET_MAD_J_per_m2": 0.55, "given_back_as_sides_relax_J_per_m2": {"film": 0.05, "ceramic": 0.26}, "contact_angle_degrees": 131, "metal_surface_energy_J_per_m2": 3.55, "ceramic_surface_energy_mean_of_both_faces_J_per_m2": 0.27, "first_layer_above_highest_ceramic_atom_angstrom": 2.03, "first_layer_to_nearest_ceramic_atom": {"Ir–Sb": {"least_angstrom": 2.54, "mean_angstrom": 3.34, "film_atoms": 18, "film_atoms_near_the_least": 8, "near_means_within_angstrom": 0.35}, "Ir–O": {"least_angstrom": 2.15, "mean_angstrom": 3.47, "film_atoms": 18, "film_atoms_near_the_least": 2, "near_means_within_angstrom": 0.35}}, "in_the_top_angstrom_of_a_cell_of_the_bare_face": "2 Sb and 4 O", "area_angstrom2": 133.3, "film_principal_strains": [0.0136, -0.0061], "angle_as_laid_between_film_shortest_in_plane_bond_and_face_shortest_repeat_degrees": 0.0, "k_mesh": [5, 1, 1], "electron_barrier_with_HSE06_edges_eV": 1.79, "ceramic_HSE06_gap_on_its_mesh_eV": 2.91, "barrier_range_over_the_middle_atoms_eV": 0.77, "barrier_definition": "The bulk's HSE06 conduction edge, lined up on the electrostatic potential at the slab's middle atoms, less the slab's r²SCAN+rVV10 Fermi level. The range is the span of those atoms' line-ups. That span is between single sites of a thin, relaxed slab, and isn't the mean's error. In 173 test designs the innermost atoms alone moved the mean by at most about 0.25 eV.", "bulk_HSE06_and_r2SCAN_edges_seconds_on_16_CPUs": 100, "crystals": ["Sb₂O₃ is indexed in Pccn, with a = 4.893 Å, b = 12.367 Å, c = 5.390 Å, as DFT relaxed it. It started from the Crystallography Open Database's entry 9007587, which PET-MAD relaxed first."], "structure_relaxed_by_PET_MAD": {"cell_angstrom": [[0.0, 5.39, 0.0], [-24.733, 0.0, 0.0], [0.0, 0.0, 28.13]], "elements": ["Sb", "Sb", "Sb", "Sb", "O", "O", "O", "O", "O", "O", "O", "O", "O", "O", "O", "O", "Sb", "Sb", "Sb", "Sb", "Sb", "Sb", "Sb", "Sb", "O", "O", "O", "O", "O", "O", "O", "O", "O", "O", "O", "O", "Sb", "Sb", "Sb", "Sb", "Sb", "Sb", "Sb", "Sb", "O", "O", "O", "O", "O", "O", "O", "O", "O", "O", "O", "O", "Sb", "Sb", "Sb", "Sb", "Sb", "Sb", "Sb", "Sb", "O", "O", "O", "O", "O", "O", "O", "O", "O", "O", "O", "O", "Sb", "Sb", "Sb", "Sb", "Ir", "Ir", "Ir", "Ir", "Ir", "Ir", "Ir", "Ir", "Ir", "Ir", "Ir", "Ir", "Ir", "Ir", "Ir", "Ir", "Ir", "Ir", "Ir", "Ir", "Ir", "Ir", "Ir", "Ir", "Ir", "Ir", "Ir", "Ir", "Ir", "Ir", "Ir", "Ir", "Ir", "Ir", "Ir", "Ir", "Ir", "Ir", "Ir", "Ir", "Ir", "Ir", "Ir", "Ir", "Ir", "Ir", "Ir", "Ir", "Ir", "Ir", "Ir", "Ir", "Ir", "Ir", "Ir", "Ir", "Ir", "Ir", "Ir", "Ir", "Ir", "Ir", "Ir", "Ir", "Ir", "Ir", "Ir", "Ir", "Ir", "Ir", "Ir", "Ir"], "positions_angstrom": [[-10.75, 0.976, 5.501], [-23.117, 0.976, 5.501], [-7.805, 3.672, 5.5], [-20.172, 3.672, 5.5], [-11.694, 4.693, 6.047], [-24.06, 4.693, 6.047], [-6.862, 1.998, 6.046], [-19.228, 1.998, 6.046], [-9.131, 0.167, 6.309], [-21.497, 0.167, 6.309], [-9.425, 2.862, 6.309], [-21.792, 2.862, 6.309], [-6.919, 4.584, 7.04], [-19.285, 4.584, 7.04], [-11.635, 1.888, 7.042], [-24.001, 1.888, 7.042], [-7.651, 0.999, 7.525], [-20.017, 0.999, 7.525], [-10.904, 3.694, 7.527], [-23.271, 3.694, 7.527], [-4.608, 4.412, 7.855], [-16.975, 4.412, 7.855], [-1.578, 1.716, 7.853], [-13.944, 1.716, 7.853], [-5.47, 0.794, 8.401], [-17.837, 0.794, 8.401], [-0.717, 3.489, 8.399], [-13.083, 3.489, 8.399], [-3.106, 5.287, 8.916], [-15.473, 5.287, 8.916], [-3.081, 2.593, 8.913], [-15.448, 2.593, 8.913], [-0.725, 0.786, 9.392], [-13.091, 0.786, 9.392], [-5.461, 3.481, 9.393], [-17.828, 3.481, 9.393], [-1.575, 4.426, 9.948], [-13.942, 4.426, 9.948], [-4.608, 1.731, 9.948], [-16.975, 1.731, 9.948], [-10.782, 0.99, 10.229], [-23.07, 0.926, 10.653], [-7.764, 3.686, 10.23], [-20.206, 3.627, 10.657], [-11.643, 4.652, 10.855], [-23.99, 4.561, 11.112], [-6.903, 1.958, 10.856], [-19.284, 1.872, 11.115], [-9.277, 0.124, 11.259], [-21.576, 0.066, 11.702], [-9.268, 2.817, 11.258], [-21.693, 2.76, 11.711], [-6.994, 4.652, 11.818], [-19.25, 4.503, 12.194], [-11.549, 1.955, 11.82], [-24.025, 1.803, 12.19], [-7.843, 1.06, 12.377], [-20.011, 0.923, 12.722], [-10.702, 3.754, 12.377], [-23.268, 3.611, 12.722], [-4.913, 4.425, 12.584], [-16.911, 4.271, 12.931], [-1.634, 1.574, 12.928], [-13.631, 1.737, 12.585], [-5.617, 0.829, 13.209], [-17.635, 0.713, 13.422], [-0.906, 3.403, 13.42], [-12.926, 3.53, 13.207], [-3.263, 5.229, 13.569], [-15.293, 5.231, 13.819], [-3.251, 2.534, 13.817], [-15.276, 2.539, 13.577], [-1.088, 0.679, 14.676], [-12.811, 0.814, 14.157], [-5.733, 3.504, 14.156], [-17.455, 3.376, 14.678], [-2.125, 4.222, 14.78], [-13.622, 4.53, 14.804], [-4.922, 1.83, 14.804], [-16.416, 1.528, 14.783], [-33.99, 6.462, 16.946], [-31.293, 6.473, 16.906], [-28.478, 6.435, 16.968], [-25.695, 6.475, 16.827], [-22.959, 6.445, 16.949], [-20.284, 6.445, 16.975], [-17.588, 6.438, 16.998], [-14.771, 6.462, 16.962], [-36.721, 6.477, 16.926], [-34.018, 9.157, 16.946], [-31.289, 9.173, 16.926], [-28.505, 9.158, 16.961], [-25.689, 9.132, 16.995], [-22.992, 9.14, 16.977], [-20.32, 9.14, 16.947], [-17.579, 9.171, 16.826], [-14.798, 9.13, 16.969], [-36.716, 9.166, 16.905], [-35.379, 7.807, 18.783], [-32.635, 7.815, 18.786], [-29.898, 7.809, 18.785], [-27.115, 7.788, 18.79], [-24.385, 7.769, 18.782], [-21.642, 7.798, 18.814], [-18.904, 7.809, 18.789], [-16.175, 7.817, 18.797], [-13.379, 7.806, 18.789], [-35.38, 5.12, 18.785], [-32.636, 5.113, 18.784], [-29.903, 5.113, 18.79], [-27.107, 5.123, 18.796], [-24.379, 5.113, 18.789], [-21.638, 5.104, 18.814], [-18.898, 5.074, 18.781], [-16.168, 5.093, 18.79], [-13.384, 5.114, 18.785], [-34.008, 6.455, 20.713], [-31.26, 6.455, 20.713], [-28.512, 6.455, 20.713], [-25.764, 6.455, 20.713], [-23.016, 6.455, 20.713], [-20.267, 6.455, 20.713], [-17.519, 6.455, 20.713], [-14.771, 6.455, 20.713], [-36.756, 6.455, 20.713], [-34.008, 9.15, 20.713], [-31.26, 9.15, 20.713], [-28.512, 9.15, 20.713], [-25.764, 9.15, 20.713], [-23.016, 9.15, 20.713], [-20.267, 9.15, 20.713], [-17.519, 9.15, 20.713], [-14.771, 9.15, 20.713], [-36.756, 9.15, 20.713], [-35.382, 7.802, 22.63], [-32.634, 7.802, 22.63], [-29.886, 7.802, 22.63], [-27.138, 7.802, 22.63], [-24.39, 7.802, 22.63], [-21.641, 7.802, 22.63], [-18.893, 7.802, 22.63], [-16.145, 7.802, 22.63], [-13.397, 7.802, 22.63], [-35.382, 5.108, 22.63], [-32.634, 5.108, 22.63], [-29.886, 5.108, 22.63], [-27.138, 5.108, 22.63], [-24.39, 5.108, 22.63], [-21.641, 5.108, 22.63], [-18.893, 5.108, 22.63], [-16.145, 5.108, 22.63], [-13.397, 5.108, 22.63]]}, "structure_relaxed_by_DFT": {"cell_angstrom": [[0.0, 5.39, 0.0], [-24.733, 0.0, 0.0], [0.0, 0.0, 28.13]], "elements": ["Sb", "Sb", "Sb", "Sb", "O", "O", "O", "O", "O", "O", "O", "O", "O", "O", "O", "O", "Sb", "Sb", "Sb", "Sb", "Sb", "Sb", "Sb", "Sb", "O", "O", "O", "O", "O", "O", "O", "O", "O", "O", "O", "O", "Sb", "Sb", "Sb", "Sb", "Sb", "Sb", "Sb", "Sb", "O", "O", "O", "O", "O", "O", "O", "O", "O", "O", "O", "O", "Sb", "Sb", "Sb", "Sb", "Sb", "Sb", "Sb", "Sb", "O", "O", "O", "O", "O", "O", "O", "O", "O", "O", "O", "O", "Sb", "Sb", "Sb", "Sb", "Ir", "Ir", "Ir", "Ir", "Ir", "Ir", "Ir", "Ir", "Ir", "Ir", "Ir", "Ir", "Ir", "Ir", "Ir", "Ir", "Ir", "Ir", "Ir", "Ir", "Ir", "Ir", "Ir", "Ir", "Ir", "Ir", "Ir", "Ir", "Ir", "Ir", "Ir", "Ir", "Ir", "Ir", "Ir", "Ir", "Ir", "Ir", "Ir", "Ir", "Ir", "Ir", "Ir", "Ir", "Ir", "Ir", "Ir", "Ir", "Ir", "Ir", "Ir", "Ir", "Ir", "Ir", "Ir", "Ir", "Ir", "Ir", "Ir", "Ir", "Ir", "Ir", "Ir", "Ir", "Ir", "Ir", "Ir", "Ir", "Ir", "Ir", "Ir", "Ir"], "positions_angstrom": [[-10.75, 0.976, 5.501], [-23.117, 0.976, 5.501], [-7.805, 3.672, 5.5], [-20.172, 3.672, 5.5], [-11.694, 4.693, 6.047], [-24.06, 4.693, 6.047], [-6.862, 1.998, 6.046], [-19.228, 1.998, 6.046], [-9.131, 0.167, 6.309], [-21.497, 0.167, 6.309], [-9.425, 2.862, 6.309], [-21.792, 2.862, 6.309], [-6.919, 4.584, 7.04], [-19.285, 4.584, 7.04], [-11.635, 1.888, 7.042], [-24.001, 1.888, 7.042], [-7.651, 0.999, 7.525], [-20.017, 0.999, 7.525], [-10.904, 3.694, 7.527], [-23.271, 3.694, 7.527], [-4.608, 4.412, 7.855], [-16.975, 4.412, 7.855], [-1.578, 1.716, 7.853], [-13.944, 1.716, 7.853], [-5.47, 0.794, 8.401], [-17.837, 0.794, 8.401], [-0.717, 3.489, 8.399], [-13.083, 3.489, 8.399], [-3.106, 5.287, 8.916], [-15.473, 5.287, 8.916], [-3.081, 2.593, 8.913], [-15.448, 2.593, 8.913], [-0.725, 0.786, 9.392], [-13.091, 0.786, 9.392], [-5.461, 3.481, 9.393], [-17.828, 3.481, 9.393], [-1.575, 4.426, 9.948], [-13.942, 4.426, 9.948], [-4.608, 1.731, 9.948], [-16.975, 1.731, 9.948], [-10.784, 1.026, 10.214], [-23.012, 0.922, 10.832], [-7.767, 3.72, 10.216], [-20.27, 3.618, 10.822], [-11.638, 4.7, 10.848], [-23.964, 4.581, 11.277], [-6.914, 2.005, 10.852], [-19.314, 1.891, 11.27], [-9.298, 0.188, 11.281], [-21.534, 0.064, 11.875], [-9.256, 2.882, 11.278], [-21.739, 2.76, 11.884], [-6.996, 4.733, 11.763], [-19.249, 4.487, 12.315], [-11.557, 2.038, 11.76], [-24.021, 1.782, 12.341], [-7.85, 1.123, 12.376], [-19.954, 0.92, 12.895], [-10.703, 3.818, 12.373], [-23.322, 3.612, 12.904], [-4.94, 4.506, 12.459], [-16.971, 4.276, 12.807], [-1.578, 1.58, 12.813], [-13.611, 1.808, 12.46], [-5.588, 0.893, 13.15], [-17.648, 0.729, 13.324], [-0.899, 3.421, 13.331], [-12.965, 3.586, 13.149], [-3.244, 5.242, 13.418], [-15.337, 5.251, 13.7], [-3.214, 2.554, 13.7], [-15.304, 2.549, 13.423], [-1.063, 0.634, 14.528], [-12.762, 0.826, 13.957], [-5.789, 3.524, 13.956], [-17.491, 3.331, 14.522], [-2.178, 4.209, 14.638], [-13.623, 4.629, 14.718], [-4.933, 1.938, 14.721], [-16.375, 1.516, 14.638], [-34.004, 6.354, 16.753], [-31.278, 6.361, 16.723], [-28.496, 6.321, 16.78], [-25.718, 6.371, 16.647], [-22.98, 6.345, 16.763], [-20.288, 6.344, 16.753], [-17.571, 6.329, 16.8], [-14.772, 6.35, 16.757], [-36.747, 6.364, 16.733], [-34.015, 9.049, 16.755], [-31.274, 9.059, 16.733], [-28.515, 9.044, 16.756], [-25.716, 9.024, 16.802], [-23.0, 9.038, 16.753], [-20.308, 9.039, 16.765], [-17.57, 9.067, 16.646], [-14.79, 9.016, 16.78], [-36.742, 9.055, 16.724], [-35.383, 7.696, 18.575], [-32.641, 7.706, 18.572], [-29.897, 7.695, 18.589], [-27.119, 7.67, 18.585], [-24.385, 7.667, 18.578], [-21.647, 7.693, 18.596], [-18.904, 7.703, 18.581], [-16.175, 7.702, 18.592], [-13.383, 7.689, 18.592], [-35.379, 5.011, 18.572], [-32.637, 5.002, 18.575], [-29.904, 4.994, 18.592], [-27.113, 5.007, 18.593], [-24.383, 5.008, 18.581], [-21.641, 4.999, 18.596], [-18.902, 4.972, 18.578], [-16.169, 4.975, 18.584], [-13.39, 5.0, 18.589], [-34.01, 6.345, 20.514], [-31.262, 6.345, 20.514], [-28.514, 6.345, 20.514], [-25.766, 6.345, 20.514], [-23.018, 6.345, 20.514], [-20.27, 6.345, 20.514], [-17.522, 6.345, 20.514], [-14.774, 6.345, 20.514], [-36.758, 6.345, 20.514], [-34.01, 9.04, 20.514], [-31.262, 9.04, 20.514], [-28.514, 9.04, 20.514], [-25.766, 9.04, 20.514], [-23.018, 9.04, 20.514], [-20.27, 9.04, 20.514], [-17.522, 9.04, 20.514], [-14.774, 9.04, 20.514], [-36.758, 9.04, 20.514], [-35.384, 7.692, 22.432], [-32.636, 7.692, 22.432], [-29.888, 7.692, 22.432], [-27.14, 7.692, 22.432], [-24.392, 7.692, 22.432], [-21.644, 7.692, 22.432], [-18.896, 7.692, 22.432], [-16.148, 7.692, 22.432], [-13.399, 7.692, 22.432], [-35.384, 4.998, 22.432], [-32.636, 4.998, 22.432], [-29.888, 4.998, 22.432], [-27.14, 4.998, 22.432], [-24.392, 4.998, 22.432], [-21.644, 4.998, 22.432], [-18.896, 4.998, 22.432], [-16.148, 4.998, 22.432], [-13.399, 4.998, 22.432]]}, "notes_on_the_results": {"warnings": ["The ceramic itself would cleave for less than the work of adhesion, at 0.54 J/m²."]}, "run_times": ["search of a film's placings with PET-MAD (152 atoms): 147 s on 16 vCPUs (AMD EPYC).", "r²SCAN+rVV10 relaxation of a slab, 5 runs (72 to 152 atoms): 52 to 712 s each on 16 vCPUs (AMD EPYC).", "r²SCAN+rVV10 levels of a slab (152 atoms): 231 s on 16 vCPUs (Intel Xeon)."]}